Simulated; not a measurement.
{"formula": "MnNi5Zn2", "space_group": "I4/mmm", "property": "magnetic moments under pressure", "method": {"name": "r²SCAN, from cells of slightly less and more volume with the shape and atoms relaxed, at 0 K", "program": "dft", "known_error": "In our tests of r²SCAN on three strongly magnetic metals, the net moment's fall with pressure was within 12% of the measured one in two of them, but three times too small in YFe₂, and in 29 crystals whose d ln m/d ln V was 1 or more, another meta-GGA found no magnetic order in half, and typically differed by a factor of two in the rest."}, "notes": ["The remaining notes are on the crystal's structure and ground state.", "r²SCAN can give a metal moments that are too large, or that the real one lacks, and can choose the wrong order."], "structure": {"cell": {"a": 3.654, "c": 13.666}, "sites": [["Mn", "2a", 0, 0, 0], ["Ni", "2b", 0, 0, 0.5], ["Ni", "8g", 0, 0.5, 0.1242], ["Zn", "4e", 0, 0, 0.2498]], "relaxed_in": "r²SCAN", "starting_structure": "a calculated one from the Alexandria database"}, "values": {"log_moment_slope_with_log_volume": 0.69, "hydrostatic_bulk_modulus_GPa": 174}, "ground_state": {"method": "r²SCAN", "program": "dft", "energy_above_hull_meV_per_atom": 38, "magnetic_order": "antiferromagnetic"}, "notes_on_the_results": {"notes": ["With 2% less and more volume (steps of 0.02 in ln V), and the shape and atoms relaxed, in the same magnetic order, the pressure changes by +3.65 and −3.32 GPa, which is a bulk modulus of 174 GPa. Each 1% of volume changes a by 0.36% and c by 0.28%.", "The integral of the spin density's size, which is 0.89 μB per atom, changes by −1.41% when squeezed and by +1.34% when stretched, so d ln m/d ln V is 0.69."]}, "run_times": {"this_property": ["r²SCAN relaxation in a fixed cell, 7 runs (16 atoms, 484 k-points, spin-polarised): from 9 s (1 step) to 30 s (3 steps) on 16 vCPUs, summing to 1.9 min."]}}